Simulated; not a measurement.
{"material": "Cd(0001) on Ti₂N(110) (anti-rutile structure)", "family": "metal films on conducting carbides and nitrides", "design": {"metal": "Cd(0001)", "substrate": "Ti2N(110)"}, "interface": "Cd(0001) on Ti₂N(110) (anti-rutile structure)", "metal_structure": "hcp", "model": "A clean film on a clean face, at 0 K. It is strained to a common cell with at least six of its atoms to a layer, and never to a smaller one or a multiple of that, even where the two lattices match, so it usually meets the face at many different sites. The work of adhesion is the work to part them, or twice the metal's surface energy if that is less. The contact angle follows from it by the Young–Dupré equation.", "method": "r²SCAN+rVV10 with PAW at 450 eV, in the DFT code. The learned potential PET-MAD searched for the face's reconstruction and the film's placing, and DFT relaxed the lowest that it found, with the ceramic's lower half held and the film's outer layers rigid. There is no dipole correction. Each material's crystal and surface energy, and an insulator's band edges, were calculated once beforehand, and aren't among this design's timed runs.", "check_against_measurements": {"summary": "The work of adhesion was compared with published wetting, mostly read at second hand (Samsonov 1980, Xiao 1996, Nicholas 1998, Frage 2002, and others). Nearly all is of liquid drops, whose works were divided by 0.78, the median ratio of the liquids' measured tensions to the calculated surface energies. Only six pairs on these crystals were scored, too few for a verdict. Changes between Ag, Cu, Co and Ni on TiN were 0.89 J/m² off, against 1.68 for predicting none. The one change of substrate was 2.7 J/m² off, against a single doubtful angle for Co on ZrN, so the least change is supported only for a change of metal. On TiN and TiC, Ag, Cu, Co and Sn came out 0.5 to 1.2 J/m² too high. Pairs that reacted in the laboratory or were disputed were left out, though some are allowed here, such as Co on TiC. The angle was not scored, and the height is unchecked. Those six are all on the rock salt structure. Two that were found later, Cu on Mo₂C and Ag on Ti₂SnC, were missed by 0.1 and 0.2 J/m². The second was calculated to wet fully, so its value is just twice silver's surface energy. The other structures are unchecked, as are films of Sb, Bi and compounds.", "properties": {"work of adhesion": {"bar": "missed, with an error in a change of 1.30 J/m² where at most 0.45 was allowed, on 4 independent changes where 8 were needed", "least_change_taken_as_resolved": "1.5 J/m²"}}}, "caution": "Some of these results are doubtful; see the notes after them.", "work_of_adhesion_J_per_m2": 0.92, "work_to_part_J_per_m2": 2.38, "work_to_part_before_sides_relax_J_per_m2": 2.85, "work_to_part_by_PET_MAD_J_per_m2": 1.92, "given_back_as_sides_relax_J_per_m2": {"film": 0.34, "ceramic": 0.14}, "contact_angle_degrees": 0, "metal_surface_energy_J_per_m2": 0.46, "ceramic_surface_energy_mean_of_both_faces_J_per_m2": 2.87, "first_layer_above_highest_ceramic_atom_angstrom": 1.83, "first_layer_to_nearest_ceramic_atom": {"Cd–Ti": {"least_angstrom": 2.79, "mean_angstrom": 2.91, "film_atoms": 12, "film_atoms_near_the_least": 12, "near_means_within_angstrom": 0.35}, "Cd–N": {"least_angstrom": 2.41, "mean_angstrom": 3.54, "film_atoms": 12, "film_atoms_near_the_least": 1, "near_means_within_angstrom": 0.35}}, "in_the_top_angstrom_of_a_cell_of_the_bare_face": "1 Ti", "area_angstrom2": 84.1, "film_principal_strains": [-0.0136, -0.0693], "angle_as_laid_between_film_shortest_in_plane_bond_and_face_shortest_repeat_degrees": 24.8, "k_mesh": [4, 3, 1], "crystals": ["Ti₂N is indexed in P42/mnm, with a = 4.925 Å, c = 3.019 Å, as DFT relaxed it. It started from the Crystallography Open Database's entry 1100031, which PET-MAD relaxed first."], "structure_relaxed_by_PET_MAD": {"cell_angstrom": [[-6.965, 3.019, 0.0], [-6.965, -9.056, 0.0], [0.0, 0.0, 31.675]], "elements": ["Ti", "Ti", "Ti", "Ti", "N", "N", "N", "N", "Ti", "Ti", "Ti", "Ti", "Ti", "Ti", "Ti", "Ti", "N", "N", "N", "N", "Ti", "Ti", "Ti", "Ti", "Ti", "Ti", "Ti", "Ti", "Ti", "Ti", "Ti", "Ti", "Ti", "Ti", "Ti", "Ti", "N", "N", "N", "N", "N", "N", "N", "N", "Ti", "Ti", "Ti", "Ti", "Ti", "Ti", "Ti", "Ti", "N", "N", "N", "N", "Ti", "Ti", "Ti", "Ti", "Ti", "Ti", "Ti", "Ti", "N", "N", "N", "N", "Ti", "Ti", "Ti", "Ti", "Cd", "Cd", "Cd", "Cd", "Cd", "Cd", "Cd", "Cd", "Cd", "Cd", "Cd", "Cd", "Cd", "Cd", "Cd", "Cd", "Cd", "Cd", "Cd", "Cd", "Cd", "Cd", "Cd", "Cd", "Cd", "Cd", "Cd", "Cd", "Cd", "Cd", "Cd", "Cd", "Cd", "Cd", "Cd", "Cd", "Cd", "Cd", "Cd", "Cd", "Cd", "Cd", "Cd", "Cd", "Cd", "Cd", "Cd", "Cd"], "positions_angstrom": [[-10.447, -6.04, 5.5], [-10.447, -3.021, 5.5], [-3.482, -0.002, 5.5], [-3.482, -3.021, 5.5], [-10.449, -4.53, 6.791], [-10.449, -1.511, 6.791], [-3.484, 1.507, 6.791], [-3.484, -1.511, 6.791], [-12.555, -4.53, 6.793], [-5.59, -4.53, 6.793], [-5.59, 1.507, 6.793], [-5.59, -1.511, 6.793], [-8.343, -4.53, 6.791], [-8.343, -1.511, 6.791], [-8.343, -7.548, 6.791], [-1.378, -1.511, 6.791], [-6.966, -6.039, 6.722], [-6.966, -3.02, 6.722], [-6.966, 3.017, 6.722], [-6.966, -0.002, 6.722], [-10.448, -6.038, 8.202], [-10.448, -3.02, 8.202], [-3.483, -0.001, 8.202], [-3.483, -3.02, 8.202], [-6.966, -6.037, 8.864], [-6.966, -3.019, 8.864], [-0.001, -0.0, 8.864], [-6.966, -0.0, 8.864], [-9.032, -4.528, 10.272], [-9.032, -1.509, 10.272], [-9.032, -7.546, 10.272], [-2.067, -1.509, 10.272], [-11.863, -4.528, 10.272], [-4.898, -4.528, 10.272], [-4.898, 1.509, 10.272], [-4.898, -1.509, 10.272], [-6.965, -4.528, 10.272], [-6.965, -1.509, 10.272], [-6.965, -7.546, 10.272], [-6.965, 1.509, 10.272], [-10.447, -6.037, 10.272], [-10.447, -3.019, 10.272], [-3.482, 0.0, 10.272], [-3.482, -3.019, 10.272], [-6.97, -6.036, 11.652], [-6.949, -3.018, 11.664], [-6.982, 3.019, 11.664], [-6.962, -0.0, 11.645], [-10.44, -6.062, 12.352], [-10.45, -2.993, 12.356], [-3.472, 0.006, 12.38], [-3.491, -3.028, 12.389], [-10.452, -4.523, 13.746], [-10.454, -1.514, 13.871], [-3.482, 1.517, 13.846], [-3.487, -1.515, 13.858], [-12.538, -4.524, 13.657], [-5.591, -4.536, 13.813], [-5.587, 1.525, 13.748], [-5.571, -1.515, 13.714], [-8.363, -4.524, 13.67], [-8.35, -1.523, 13.75], [-8.338, -7.538, 13.862], [-1.398, -1.507, 13.713], [-6.966, -6.033, 13.692], [-6.974, -3.03, 13.73], [-6.96, 3.032, 13.726], [-6.968, -0.001, 13.693], [-10.456, -5.971, 15.128], [-10.488, -3.082, 15.144], [-3.636, 0.019, 15.198], [-3.303, -3.03, 15.241], [-11.558, -1.874, 17.64], [-8.609, -2.18, 17.104], [-12.821, 0.315, 16.432], [-13.039, -4.198, 16.574], [-10.484, -4.612, 17.944], [-14.878, -1.932, 16.563], [-15.07, -6.614, 16.493], [-12.236, -6.99, 17.097], [-16.253, -4.299, 17.435], [-16.441, -8.747, 18.134], [-13.858, -9.136, 16.192], [-18.238, -6.602, 18.01], [-12.754, -3.15, 20.241], [-9.753, -3.447, 20.632], [-13.816, -0.582, 19.238], [-14.38, -5.476, 19.333], [-11.7, -5.736, 20.618], [-15.567, -2.913, 20.083], [-15.975, -7.617, 20.789], [-13.285, -8.058, 19.661], [-17.279, -5.153, 20.579], [-11.026, -0.889, 20.588], [-15.019, -10.284, 20.317], [-19.159, -7.447, 20.732], [-11.082, -2.449, 23.389], [-8.18, -2.701, 23.389], [-12.243, 0.066, 23.389], [-12.823, -4.713, 23.389], [-9.921, -4.965, 23.389], [-13.984, -2.198, 23.389], [-14.564, -6.977, 23.389], [-11.662, -7.228, 23.389], [-15.725, -4.462, 23.389], [-16.306, -9.241, 23.389], [-13.404, -9.492, 23.389], [-17.467, -6.725, 23.389], [-12.63, -3.12, 26.175], [-9.728, -3.371, 26.175], [-13.791, -0.604, 26.175], [-14.371, -5.384, 26.175], [-11.469, -5.635, 26.175], [-15.532, -2.868, 26.175], [-16.112, -7.648, 26.175], [-13.21, -7.899, 26.175], [-17.273, -5.132, 26.175], [-10.889, -0.856, 26.175], [-14.951, -10.163, 26.175], [-19.014, -7.396, 26.175]]}, "structure_relaxed_by_DFT": {"cell_angstrom": [[-6.965, 3.019, 0.0], [-6.965, -9.056, 0.0], [0.0, 0.0, 31.675]], "elements": ["Ti", "Ti", "Ti", "Ti", "N", "N", "N", "N", "Ti", "Ti", "Ti", "Ti", "Ti", "Ti", "Ti", "Ti", "N", "N", "N", "N", "Ti", "Ti", "Ti", "Ti", "Ti", "Ti", "Ti", "Ti", "Ti", "Ti", "Ti", "Ti", "Ti", "Ti", "Ti", "Ti", "N", "N", "N", "N", "N", "N", "N", "N", "Ti", "Ti", "Ti", "Ti", "Ti", "Ti", "Ti", "Ti", "N", "N", "N", "N", "Ti", "Ti", "Ti", "Ti", "Ti", "Ti", "Ti", "Ti", "N", "N", "N", "N", "Ti", "Ti", "Ti", "Ti", "Cd", "Cd", "Cd", "Cd", "Cd", "Cd", "Cd", "Cd", "Cd", "Cd", "Cd", "Cd", "Cd", "Cd", "Cd", "Cd", "Cd", "Cd", "Cd", "Cd", "Cd", "Cd", "Cd", "Cd", "Cd", "Cd", "Cd", "Cd", "Cd", "Cd", "Cd", "Cd", "Cd", "Cd", "Cd", "Cd", "Cd", "Cd", "Cd", "Cd", "Cd", "Cd", "Cd", "Cd", "Cd", "Cd", "Cd", "Cd"], "positions_angstrom": [[-10.447, -6.04, 5.5], [-10.447, -3.021, 5.5], [-3.482, -0.002, 5.5], [-3.482, -3.021, 5.5], [-10.449, -4.53, 6.791], [-10.449, -1.511, 6.791], [-3.484, 1.507, 6.791], [-3.484, -1.511, 6.791], [-12.555, -4.53, 6.793], [-5.59, -4.53, 6.793], [-5.59, 1.507, 6.793], [-5.59, -1.511, 6.793], [-8.343, -4.53, 6.791], [-8.343, -1.511, 6.791], [-8.343, -7.548, 6.791], [-1.378, -1.511, 6.791], [-6.966, -6.039, 6.722], [-6.966, -3.02, 6.722], [-6.966, 3.017, 6.722], [-6.966, -0.002, 6.722], [-10.448, -6.038, 8.202], [-10.448, -3.02, 8.202], [-3.483, -0.001, 8.202], [-3.483, -3.02, 8.202], [-6.966, -6.037, 8.864], [-6.966, -3.019, 8.864], [-0.001, -0.0, 8.864], [-6.966, -0.0, 8.864], [-9.032, -4.528, 10.272], [-9.032, -1.509, 10.272], [-9.032, -7.546, 10.272], [-2.067, -1.509, 10.272], [-11.863, -4.528, 10.272], [-4.898, -4.528, 10.272], [-4.898, 1.509, 10.272], [-4.898, -1.509, 10.272], [-6.965, -4.528, 10.272], [-6.965, -1.509, 10.272], [-6.965, -7.546, 10.272], [-6.965, 1.509, 10.272], [-10.447, -6.037, 10.272], [-10.447, -3.019, 10.272], [-3.482, 0.0, 10.272], [-3.482, -3.019, 10.272], [-6.973, -6.036, 11.645], [-6.952, -3.018, 11.656], [-6.984, 3.019, 11.658], [-6.962, 0.001, 11.638], [-10.439, -6.06, 12.356], [-10.454, -2.988, 12.354], [-3.467, 0.01, 12.384], [-3.501, -3.026, 12.392], [-10.45, -4.519, 13.734], [-10.461, -1.506, 13.854], [-3.481, 1.52, 13.841], [-3.485, -1.516, 13.84], [-12.552, -4.522, 13.64], [-5.605, -4.528, 13.803], [-5.593, 1.53, 13.737], [-5.582, -1.513, 13.698], [-8.351, -4.518, 13.66], [-8.348, -1.526, 13.724], [-8.33, -7.539, 13.857], [-1.385, -1.509, 13.688], [-6.969, -6.03, 13.712], [-6.979, -3.024, 13.758], [-6.961, 3.033, 13.763], [-6.97, -0.003, 13.691], [-10.438, -5.965, 15.115], [-10.542, -3.075, 15.115], [-3.637, 0.011, 15.182], [-3.271, -3.026, 15.234], [-11.559, -1.901, 17.599], [-8.554, -2.239, 16.882], [-12.747, 0.334, 16.412], [-12.956, -4.286, 16.515], [-10.401, -4.603, 17.875], [-14.781, -1.986, 16.469], [-15.083, -6.659, 16.453], [-12.226, -7.056, 17.011], [-16.201, -4.298, 17.356], [-16.368, -8.858, 18.091], [-13.851, -9.15, 16.102], [-18.132, -6.632, 17.972], [-12.684, -3.117, 20.171], [-9.654, -3.443, 20.532], [-13.809, -0.526, 19.174], [-14.258, -5.464, 19.197], [-11.606, -5.689, 20.538], [-15.48, -2.905, 19.935], [-15.919, -7.572, 20.635], [-13.18, -8.023, 19.699], [-17.19, -5.119, 20.481], [-10.945, -0.887, 20.507], [-14.922, -10.251, 20.429], [-19.06, -7.448, 20.629], [-11.093, -2.457, 23.213], [-8.191, -2.708, 23.213], [-12.254, 0.059, 23.213], [-12.834, -4.721, 23.213], [-9.932, -4.972, 23.213], [-13.995, -2.205, 23.213], [-14.575, -6.985, 23.213], [-11.673, -7.236, 23.213], [-15.736, -4.469, 23.213], [-16.317, -9.249, 23.213], [-13.414, -9.5, 23.213], [-17.477, -6.733, 23.213], [-12.64, -3.128, 25.999], [-9.738, -3.379, 25.999], [-13.801, -0.612, 25.999], [-14.382, -5.392, 25.999], [-11.48, -5.643, 25.999], [-15.542, -2.876, 25.999], [-16.123, -7.656, 25.999], [-13.221, -7.907, 25.999], [-17.284, -5.14, 25.999], [-10.899, -0.864, 25.999], [-14.962, -10.171, 25.999], [-19.025, -7.404, 25.999]]}, "work_of_adhesion_is_capped": "The calculated work to part is larger than the metal's own work of cohesion, so the work of adhesion is the latter. The work to part is the interface's, and a margin of under about 0.1 J/m² doesn't settle which would break first.", "notes_on_the_results": {"known_limit": "The work to part is the strained film's, while the metal's surface energy is the unstrained one. The contact angle, the cap on the work of adhesion and any interface energy therefore mix the two, and may be biased where the strain changes the film's area by over 5%, as it does in this cell. The size of that bias wasn't calculated. ", "warnings": ["In every placing that PET-MAD tried, some atom left its layer, so this interface is not abrupt."]}, "run_times": ["search of a film's placings with PET-MAD (120 atoms): 73 s on 16 vCPUs (Intel Xeon).", "r²SCAN+rVV10 relaxation of a slab, 5 runs (48 to 120 atoms): 82 to 982 s each on 16 vCPUs (AMD EPYC, Intel Xeon)."]}